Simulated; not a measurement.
{"material": "AuIn₂ on AlP(110)", "family": "metallic compounds on III–V and II–VI semiconductors", "design": {"semiconductor": "AlP", "face": "(110)", "contact": "AuIn2"}, "name": "AuIn₂ on AlP(110)", "semiconductor": "AlP", "semiconductor_face": "(110)", "contact": "AuIn2", "contact_structure": "relaxed from COD 9009001", "contact_space_group": "Fm-3m", "spin": "none, so any magnetic order is left out", "terminating_element": null, "segregated_element": null, "method": "Periodic cells of alternating semiconductor and contact, each with two interfaces and its own orientation of the contact, which takes the strain. The learned potential PET-MAD chose each cell's endings and arrangement. Our DFT code then relaxed all but the semiconductor's middle in r²SCAN (PAW, 480 eV). A barrier joins r²SCAN's Fermi level to the bulk's HSE06 band edges through the electrostatic potential in that middle, with spin–orbit coupling in the valence edge. It and the interface energy are means of the cell's two interfaces. The interface energy is against the bulk semiconductor and the strained contact, whose strain energy is the learned potential's, at the chemical potentials given, which are in the middle of any range that is left free, and against the pure element for any added atoms. That with no reservoir has each cell at the potentials that favour it least, of those that the two crystals allow. A relaxation has settled once its forces are under 0.12 eV/Å and the next step promises under 0.03 eV, or once they are under 0.35 eV/Å and two steps have gained under 0.03 eV.", "check_against_measurements": {"summary": "This method failed its comparison with measurements on such contacts. Against 47 published barriers of cleanly laid contacts on III–V crystals, nearly all pure metals and two on an antimony-covered face, it was 0.30 eV off (root mean square), and 0.19 eV too low on average. The difference between two contacts on one crystal was 0.22 eV off, which is worse than the 0.17 eV of predicting none, though the difference between two semiconductors under one metal did beat that. These compounds, the ordered alloys and interface energies are unchecked. So these values are this method's, and aren't known to be a real contact's.", "properties": {}}, "notes": ["every interface is clean and at 0 K; the search lets the outer 3 to 4 Å of each crystal mix, which for a reactive metal can take up most or all of the contact, as that may be only 11 Å thick", "the search is short and can miss the lowest arrangement, and the barriers have no image lowering or band bending", "the k-mesh is shifted to leave out the zone's centre, so states at a band's very edge aren't sampled; a negative barrier means that the Fermi level lies in the band, and its size is rough", "VASP supplied the band edges' small steps from the k-mesh to the true extrema, and the spin–orbit shift"], "electron_barrier_eV": 0.94, "hole_barrier_eV": 1.31, "hse06_band_gap_eV": 2.26, "interface_energy_J_per_m2": 0.97, "interface_energy_with_no_reservoir_J_per_m2": 1.0, "values_are": "means over the cells", "cells_without_a_result": 0, "barrier_standard_error_eV": 0.08, "barrier_standard_error_is": "from the 0.14 eV by which such a contact's cells usually scatter", "chemical_potentials_against_the_elements_eV": {"Al": -0.75, "P": -0.75, "Au": -0.47, "In": -0.23}, "cells": [{"contact_face": "(110)", "contact_strains_percent": [2.0, 2.0], "area_angstrom2": 63.5, "formula": "Al42Au12In24P42", "electron_barrier_eV": 1.0, "hole_barrier_eV": 1.26, "interface_energy_J_per_m2": 0.96, "k_mesh": [4, 4, 1], "largest_force_eV_per_angstrom": 0.053, "relaxation_settled": true, "thickest_mixed_layer_angstrom": 0.0, "contact_atoms": 36, "contact_atoms_over_3.6_angstrom_from_the_semiconductors": 24, "structure_from_the_learned_potential": {"lattice_angstrom": [[3.869, 5.472, 0.0], [-7.738, 5.472, 0.0], [1.926, -1.397, 41.008]], "species": ["In", "In", "Au", "In", "Au", "In", "In", "Au", "Au", "In", "In", "In", "Al", "Al", "P", "P", "Al", "P", "P", "P", "P", "Al", "Al", "Al", "Al", "Al", "Al", "P", "P", "P", "Al", "P", "Al", "P", "Al", "P", "Al", "P", "Al", "P", "Al", "P", "Al", "P", "Al", "P", "Al", "P", "Al", "P", "Al", "P", "Al", "P", "Al", "P", "Al", "P", "Al", "P", "Al", "P", "Al", "P", "Al", "P", "Al", "P", "Al", "P", "Al", "P", "P", "P", "P", "Al", "Al", "Al", "Al", "Al", "Al", "P", "P", "P", "P", "P", "Al", "Al", "P", "Al", "Al", "P", "Al", "P", "P", "Al", "In", "In", "Au", "In", "Au", "In", "In", "In", "Au", "Au", "In", "In", "In", "In", "In", "In", "Au", "Au", "In", "In", "In", "In", "Au", "Au"], "cartesian_positions_angstrom": [[-3.482, 6.219, -16.414], [2.1, 5.933, -16.31], [-0.652, 5.949, -16.194], [0.169, 3.217, -15.872], [-4.613, 8.818, -16.04], [-1.613, 9.002, -15.923], [-3.216, 4.292, -14.065], [-1.538, 2.019, -14.026], [-2.328, 7.057, -13.932], [-5.253, 7.113, -13.876], [-3.638, 10.695, -13.977], [0.134, 5.972, -13.431], [-1.999, 8.161, -11.683], [-1.954, 2.734, -11.604], [-3.917, 4.045, -11.574], [0.005, 4.116, -11.61], [-5.759, 8.301, -11.504], [-3.842, 9.647, -11.596], [-1.938, 6.826, -9.71], [1.949, 6.83, -9.681], [-5.778, 6.861, -9.649], [-3.864, 5.466, -9.688], [0.002, 5.47, -9.654], [-3.84, 10.978, -9.663], [-1.934, 8.194, -7.759], [-1.933, 2.736, -7.742], [-5.79, 8.223, -7.713], [-3.871, 4.096, -7.752], [-3.853, 9.584, -7.744], [0.004, 4.104, -7.727], [-3.866, 5.464, -5.807], [-1.935, 6.839, -5.813], [-7.733, 5.472, -5.801], [-5.797, 6.838, -5.799], [-0.0, 5.475, -5.796], [-1.931, 1.367, -5.809], [-1.935, 8.208, -3.869], [-3.869, 4.104, -3.869], [1.935, 2.736, -3.869], [-3.869, 9.576, -3.869], [-1.935, 2.736, -3.869], [0.0, 4.104, -3.869], [-3.869, 5.472, -1.935], [-1.935, 6.84, -1.935], [-7.738, 5.472, -1.935], [-5.804, 6.84, -1.935], [0.0, 5.472, -1.935], [-1.935, 1.368, -1.935], [-1.935, 8.208, 0.0], [-3.869, 4.104, 0.0], [-5.804, 8.208, 0.0], [-3.869, 9.576, 0.0], [-1.935, 2.736, 0.0], [0.0, 4.104, 0.0], [-3.869, 5.472, 1.935], [-1.935, 6.84, 1.935], [-7.738, 5.472, 1.935], [-5.804, 6.84, 1.935], [0.0, 5.472, 1.935], [-1.935, 1.368, 1.935], [-1.935, 8.208, 3.869], [-3.869, 4.104, 3.869], [-5.804, 8.208, 3.869], [-3.869, 9.576, 3.869], [-1.935, 2.736, 3.869], [0.0, 4.104, 3.869], [-3.873, 5.467, 5.809], [-1.937, 6.835, 5.806], [-7.74, 5.473, 5.798], [-5.805, 6.838, 5.804], [-0.005, 5.467, 5.807], [-1.94, 1.364, 5.8], [-3.869, 9.571, 7.729], [-0.006, 4.094, 7.742], [-3.879, 4.095, 7.749], [-1.944, 2.731, 7.731], [-5.804, 8.204, 7.737], [-1.941, 8.194, 7.744], [-3.868, 10.954, 9.646], [-0.014, 5.464, 9.676], [-3.884, 5.45, 9.696], [1.923, 6.831, 9.661], [-5.8, 6.842, 9.677], [-1.952, 6.823, 9.685], [-3.863, 9.583, 11.579], [-0.004, 4.082, 11.613], [-5.794, 8.227, 11.601], [-1.951, 2.722, 11.591], [-3.894, 4.076, 11.647], [-1.951, 8.187, 11.625], [-3.851, 11.026, 13.431], [-5.802, 6.898, 13.533], [-0.045, 5.456, 13.538], [1.914, 6.838, 13.543], [-2.01, 6.768, 13.51], [-3.96, 5.411, 13.62], [-1.813, 3.224, 15.361], [-3.311, 9.848, 15.796], [-4.274, 4.311, 15.873], [-5.555, 7.949, 15.912], [0.386, 4.747, 15.957], [-1.305, 7.015, 16.002], [-3.538, 6.216, 17.884], [2.103, 5.928, 17.804], [-6.554, 6.057, 17.978], [-2.593, 3.192, 18.126], [0.158, 3.177, 18.234], [-1.562, 8.928, 18.35], [-1.703, 4.706, 20.337], [-5.516, 7.405, 20.279], [-3.689, 10.158, 20.318], [0.251, 7.297, 20.359], [-2.687, 7.38, 20.366], [1.246, 4.678, 20.353], [-1.674, 8.761, 22.632], [2.179, 6.106, 22.65], [0.259, 3.203, 22.562], [-3.696, 6.045, 22.653], [-6.486, 6.039, 22.59], [-2.713, 3.292, 22.593]]}, "structure_relaxed_in_r2scan": {"lattice_angstrom": [[3.869, 5.472, 0.0], [-7.738, 5.472, 0.0], [1.916, -1.411, 40.992]], "species": ["In", "In", "Au", "In", "Au", "In", "In", "Au", "Au", "In", "In", "In", "Al", "Al", "P", "P", "Al", "P", "P", "P", "P", "Al", "Al", "Al", "Al", "Al", "Al", "P", "P", "P", "Al", "P", "Al", "P", "Al", "P", "Al", "P", "Al", "P", "Al", "P", "Al", "P", "Al", "P", "Al", "P", "Al", "P", "Al", "P", "Al", "P", "Al", "P", "Al", "P", "Al", "P", "Al", "P", "Al", "P", "Al", "P", "Al", "P", "Al", "P", "Al", "P", "P", "P", "P", "Al", "Al", "Al", "Al", "Al", "Al", "P", "P", "P", "P", "P", "Al", "Al", "P", "Al", "Al", "P", "Al", "P", "P", "Al", "In", "In", "Au", "In", "Au", "In", "In", "In", "Au", "Au", "In", "In", "In", "In", "In", "In", "Au", "Au", "In", "In", "In", "In", "Au", "Au"], "cartesian_positions_angstrom": [[-3.468, 6.218, -16.415], [2.136, 5.917, -16.331], [-0.636, 6.001, -16.2], [0.191, 3.235, -15.887], [-4.632, 8.78, -16.049], [-1.598, 8.956, -15.947], [-3.187, 4.312, -14.053], [-1.558, 2.001, -14.016], [-2.32, 7.056, -13.912], [-5.238, 7.1, -13.895], [-3.616, 10.617, -14.008], [0.13, 5.933, -13.452], [-2.01, 8.152, -11.682], [-1.972, 2.756, -11.604], [-3.94, 4.049, -11.572], [-0.002, 4.119, -11.603], [-5.774, 8.298, -11.52], [-3.851, 9.644, -11.603], [-1.944, 6.823, -9.702], [1.944, 6.837, -9.683], [-5.788, 6.864, -9.652], [-3.874, 5.47, -9.692], [0.001, 5.476, -9.655], [-3.849, 10.979, -9.673], [-1.938, 8.199, -7.766], [-1.941, 2.743, -7.75], [-5.792, 8.225, -7.722], [-3.877, 4.103, -7.752], [-3.857, 9.589, -7.747], [0.001, 4.105, -7.731], [-3.868, 5.466, -5.811], [-1.938, 6.844, -5.814], [-7.734, 5.475, -5.806], [-5.798, 6.842, -5.8], [-0.003, 5.478, -5.801], [-1.933, 1.371, -5.811], [-1.935, 8.208, -3.869], [-3.869, 4.104, -3.869], [1.935, 2.736, -3.869], [-3.869, 9.576, -3.869], [-1.935, 2.736, -3.869], [0.0, 4.104, -3.869], [-3.869, 5.472, -1.935], [-1.935, 6.84, -1.935], [-7.738, 5.472, -1.935], [-5.804, 6.84, -1.935], [0.0, 5.472, -1.935], [-1.935, 1.368, -1.935], [-1.935, 8.208, 0.0], [-3.869, 4.104, 0.0], [-5.804, 8.208, 0.0], [-3.869, 9.576, 0.0], [-1.935, 2.736, 0.0], [0.0, 4.104, 0.0], [-3.869, 5.472, 1.935], [-1.935, 6.84, 1.935], [-7.738, 5.472, 1.935], [-5.804, 6.84, 1.935], [0.0, 5.472, 1.935], [-1.935, 1.368, 1.935], [-1.935, 8.208, 3.869], [-3.869, 4.104, 3.869], [-5.804, 8.208, 3.869], [-3.869, 9.576, 3.869], [-1.935, 2.736, 3.869], [0.0, 4.104, 3.869], [-3.874, 5.47, 5.811], [-1.938, 6.84, 5.808], [-7.739, 5.475, 5.802], [-5.805, 6.845, 5.807], [-0.004, 5.47, 5.81], [-1.938, 1.369, 5.804], [-3.869, 9.582, 7.734], [-0.005, 4.108, 7.752], [-3.879, 4.108, 7.752], [-1.944, 2.742, 7.736], [-5.804, 8.214, 7.744], [-1.941, 8.203, 7.749], [-3.867, 10.964, 9.659], [-0.016, 5.48, 9.691], [-3.882, 5.465, 9.704], [1.926, 6.842, 9.667], [-5.801, 6.855, 9.684], [-1.951, 6.84, 9.691], [-3.864, 9.603, 11.586], [-0.004, 4.103, 11.628], [-5.795, 8.246, 11.61], [-1.947, 2.742, 11.592], [-3.888, 4.094, 11.638], [-1.949, 8.214, 11.628], [-3.844, 11.032, 13.462], [-5.792, 6.911, 13.539], [-0.047, 5.499, 13.548], [1.926, 6.85, 13.533], [-2.014, 6.79, 13.508], [-3.952, 5.416, 13.629], [-1.837, 3.144, 15.422], [-3.298, 9.786, 15.811], [-4.28, 4.288, 15.827], [-5.584, 7.878, 15.95], [0.331, 4.729, 15.96], [-1.303, 7.036, 16.003], [-3.519, 6.145, 17.897], [2.142, 5.928, 17.818], [-6.541, 6.029, 17.973], [-2.615, 3.219, 18.143], [0.155, 3.141, 18.26], [-1.574, 8.923, 18.346], [-1.695, 4.706, 20.389], [-5.503, 7.399, 20.295], [-3.685, 10.128, 20.328], [0.237, 7.304, 20.378], [-2.686, 7.38, 20.359], [1.268, 4.663, 20.304], [-1.632, 8.726, 22.623], [2.186, 6.086, 22.576], [0.238, 3.21, 22.513], [-3.697, 5.998, 22.605], [-6.504, 6.03, 22.578], [-2.672, 3.248, 22.611]]}}, {"contact_face": "(110)", "contact_strains_percent": [-3.9, -3.9], "area_angstrom2": 84.7, "formula": "Al51Au18In35P52", "electron_barrier_eV": 0.91, "hole_barrier_eV": 1.35, "interface_energy_J_per_m2": 0.95, "k_mesh": [4, 2, 1], "largest_force_eV_per_angstrom": 0.062, "relaxation_settled": true, "thickest_mixed_layer_angstrom": 0.0, "contact_atoms": 53, "contact_atoms_over_3.6_angstrom_from_the_semiconductors": 37, "structure_from_the_learned_potential": {"lattice_angstrom": [[7.738, 0.0, 0.0], [0.0, 10.944, 0.0], [1.935, 4.117, 39.943]], "species": ["In", "In", "In", "Au", "In", "Au", "In", "In", "Au", "In", "In", "Au", "Au", "Au", "In", "In", "In", "Al", "Al", "Al", "P", "P", "P", "Al", "P", "P", "P", "P", "P", "Al", "Al", "Al", "Al", "Al", "Al", "Al", "Al", "P", "P", "P", "P", "Al", "P", "Al", "P", "Al", "P", "Al", "P", "Al", "P", "Al", "P", "Al", "P", "Al", "P", "Al", "P", "Al", "P", "Al", "P", "Al", "P", "Al", "P", "Al", "P", "Al", "P", "Al", "P", "Al", "P", "Al", "P", "Al", "P", "Al", "P", "Al", "P", "Al", "P", "Al", "P", "Al", "P", "Al", "P", "Al", "P", "Al", "P", "Al", "P", "P", "P", "P", "P", "Al", "Al", "Al", "Al", "Al", "Al", "Al", "Al", "P", "P", "P", "P", "P", "Al", "P", "P", "P", "Al", "Al", "In", "In", "In", "In", "In", "Au", "In", "Au", "Au", "In", "In", "Au", "Au", "In", "In", "In", "Au", "In", "In", "In", "In", "In", "In", "In", "Au", "Au", "Au", "In", "In", "In", "In", "In", "In", "Au", "Au", "Au"], "cartesian_positions_angstrom": [[5.678, 1.898, -16.596], [5.722, 7.466, -16.251], [3.28, 5.662, -16.366], [3.094, 2.85, -16.497], [0.64, 9.146, -16.177], [0.557, 6.303, -16.185], [2.999, 10.958, -16.148], [0.456, 3.473, -16.029], [5.728, 10.184, -15.826], [2.107, 7.306, -14.076], [4.153, 3.931, -14.078], [2.052, 1.828, -14.012], [6.465, 2.363, -13.957], [4.845, 6.714, -13.726], [0.066, 10.892, -13.809], [7.232, 5.424, -13.7], [4.408, 0.375, -13.481], [5.693, 8.078, -11.742], [1.958, 2.69, -11.669], [1.956, 8.331, -11.58], [7.646, 9.486, -11.663], [3.92, 9.646, -11.568], [0.077, 4.146, -11.53], [5.86, 2.799, -11.499], [3.87, 4.068, -11.505], [1.968, 6.895, -9.695], [1.899, 1.321, -9.725], [5.819, 6.863, -9.696], [5.828, 1.344, -9.657], [7.716, 10.875, -9.707], [3.889, 5.519, -9.657], [0.028, 5.53, -9.632], [3.875, 10.96, -9.624], [1.925, 2.718, -7.777], [5.808, 8.212, -7.739], [1.949, 8.225, -7.722], [5.817, 2.749, -7.737], [3.863, 4.096, -7.76], [0.014, 4.118, -7.736], [0.005, 9.568, -7.737], [3.88, 9.585, -7.71], [0.004, 0.004, -5.804], [5.802, 6.833, -5.811], [0.004, 5.475, -5.794], [5.81, 1.375, -5.808], [3.872, 0.013, -5.788], [1.941, 6.836, -5.806], [3.869, 5.46, -5.808], [1.936, 1.375, -5.819], [1.935, 2.736, -3.869], [0.0, 9.576, -3.869], [1.935, 8.208, -3.869], [0.0, 4.104, -3.869], [5.804, 2.736, -3.869], [3.869, 9.576, -3.869], [5.804, 8.208, -3.869], [3.869, 4.104, -3.869], [3.869, 5.472, -1.935], [1.935, 1.368, -1.935], [3.869, 10.944, -1.935], [1.935, 6.84, -1.935], [0.0, 5.472, -1.935], [5.804, 1.368, -1.935], [0.0, 10.944, -1.935], [5.804, 6.84, -1.935], [5.804, 8.208, 0.0], [3.869, 4.104, 0.0], [5.804, 2.736, 0.0], [3.869, 9.576, 0.0], [1.935, 8.208, 0.0], [0.0, 4.104, 0.0], [1.935, 2.736, 0.0], [0.0, 9.576, 0.0], [0.0, 0.0, 1.935], [5.804, 6.84, 1.935], [0.0, 5.472, 1.935], [5.804, 1.368, 1.935], [3.869, 0.0, 1.935], [1.935, 6.84, 1.935], [3.869, 5.472, 1.935], [1.935, 1.368, 1.935], [1.935, 2.736, 3.869], [0.0, 9.576, 3.869], [1.935, 8.208, 3.869], [0.0, 4.104, 3.869], [5.804, 2.736, 3.869], [3.869, 9.576, 3.869], [5.804, 8.208, 3.869], [3.869, 4.104, 3.869], [3.867, 5.462, 5.812], [1.935, 1.372, 5.811], [3.867, 0.001, 5.797], [1.936, 6.832, 5.799], [-0.003, 5.474, 5.798], [5.8, 1.372, 5.813], [-0.003, 0.004, 5.805], [5.798, 6.832, 5.808], [3.869, 9.563, 7.72], [7.727, 9.556, 7.726], [-0.003, 4.106, 7.728], [3.864, 4.114, 7.769], [1.928, 8.201, 7.729], [5.802, 2.747, 7.751], [1.926, 2.74, 7.752], [5.798, 8.194, 7.748], [3.878, 10.986, 9.607], [7.722, 10.904, 9.662], [3.88, 5.513, 9.694], [7.722, 5.438, 9.678], [1.908, 1.314, 9.64], [5.825, 1.37, 9.683], [1.908, 6.823, 9.675], [5.826, 6.85, 9.714], [3.868, 9.604, 11.486], [1.909, 8.304, 11.499], [3.886, 4.127, 11.593], [7.698, 9.615, 11.661], [7.64, 4.149, 11.646], [5.752, 2.698, 11.648], [5.758, 8.188, 11.686], [1.899, 2.585, 11.856], [0.148, 0.418, 13.605], [7.701, 5.924, 13.551], [4.729, 4.518, 13.972], [4.379, 10.028, 13.994], [5.506, 1.746, 13.986], [2.508, 7.432, 14.035], [5.334, 7.245, 14.024], [2.499, 1.64, 14.335], [1.32, 4.126, 15.64], [1.542, 9.773, 16.026], [6.641, 10.719, 16.129], [3.878, 3.352, 16.386], [6.694, 2.631, 16.426], [6.513, 7.95, 16.431], [3.998, 6.146, 16.455], [1.335, 6.927, 16.501], [3.953, 0.601, 16.551], [2.566, 2.475, 18.772], [5.243, 9.764, 18.717], [0.081, 5.972, 18.75], [-0.039, 0.503, 18.743], [2.548, 7.858, 18.858], [5.091, 4.157, 18.848], [2.544, 10.575, 18.756], [5.208, 6.973, 18.825], [-0.04, 3.257, 18.955], [6.468, 2.477, 21.424], [1.325, 9.695, 21.302], [3.878, 6.007, 21.137], [3.766, 0.486, 21.211], [6.404, 7.884, 21.161], [1.214, 4.109, 21.365], [6.456, 10.658, 21.188], [1.304, 6.937, 21.175], [3.819, 3.236, 21.312]]}, "structure_relaxed_in_r2scan": {"lattice_angstrom": [[7.738, 0.0, 0.0], [0.0, 10.944, 0.0], [2.007, 4.092, 39.952]], "species": ["In", "In", "In", "Au", "In", "Au", "In", "In", "Au", "In", "In", "Au", "Au", "Au", "In", "In", "In", "Al", "Al", "Al", "P", "P", "P", "Al", "P", "P", "P", "P", "P", "Al", "Al", "Al", "Al", "Al", "Al", "Al", "Al", "P", "P", "P", "P", "Al", "P", "Al", "P", "Al", "P", "Al", "P", "Al", "P", "Al", "P", "Al", "P", "Al", "P", "Al", "P", "Al", "P", "Al", "P", "Al", "P", "Al", "P", "Al", "P", "Al", "P", "Al", "P", "Al", "P", "Al", "P", "Al", "P", "Al", "P", "Al", "P", "Al", "P", "Al", "P", "Al", "P", "Al", "P", "Al", "P", "Al", "P", "Al", "P", "P", "P", "P", "P", "Al", "Al", "Al", "Al", "Al", "Al", "Al", "Al", "P", "P", "P", "P", "P", "Al", "P", "P", "P", "Al", "Al", "In", "In", "In", "In", "In", "Au", "In", "Au", "Au", "In", "In", "Au", "Au", "In", "In", "In", "Au", "In", "In", "In", "In", "In", "In", "In", "Au", "Au", "Au", "In", "In", "In", "In", "In", "In", "Au", "Au", "Au"], "cartesian_positions_angstrom": [[5.659, 1.929, -16.597], [5.712, 7.456, -16.298], [3.254, 5.659, -16.389], [3.083, 2.862, -16.493], [0.642, 9.161, -16.163], [0.541, 6.326, -16.226], [2.998, 10.965, -16.17], [0.444, 3.489, -16.027], [5.734, 10.188, -15.933], [2.112, 7.284, -14.098], [4.128, 3.928, -14.039], [2.072, 1.822, -14.025], [6.455, 2.411, -13.943], [4.842, 6.718, -13.745], [0.037, 10.932, -13.818], [7.24, 5.448, -13.686], [4.422, 0.365, -13.504], [5.712, 8.063, -11.747], [1.963, 2.67, -11.669], [1.954, 8.328, -11.594], [7.647, 9.488, -11.678], [3.929, 9.625, -11.584], [0.09, 4.135, -11.522], [5.862, 2.818, -11.489], [3.86, 4.048, -11.459], [1.962, 6.896, -9.697], [1.906, 1.308, -9.72], [5.82, 6.855, -9.693], [5.833, 1.337, -9.663], [7.722, 10.866, -9.718], [3.883, 5.523, -9.646], [0.03, 5.523, -9.633], [3.881, 10.947, -9.643], [1.927, 2.713, -7.785], [5.81, 8.208, -7.746], [1.95, 8.223, -7.732], [5.817, 2.746, -7.747], [3.863, 4.094, -7.751], [0.014, 4.113, -7.734], [0.005, 9.567, -7.74], [3.883, 9.583, -7.715], [0.005, 0.003, -5.809], [5.803, 6.835, -5.81], [0.004, 5.473, -5.798], [5.811, 1.376, -5.808], [3.874, 0.011, -5.794], [1.94, 6.838, -5.807], [3.869, 5.46, -5.809], [1.937, 1.375, -5.818], [1.935, 2.736, -3.869], [0.0, 9.576, -3.869], [1.935, 8.208, -3.869], [0.0, 4.104, -3.869], [5.804, 2.736, -3.869], [3.869, 9.576, -3.869], [5.804, 8.208, -3.869], [3.869, 4.104, -3.869], [3.869, 5.472, -1.935], [1.935, 1.368, -1.935], [3.869, 10.944, -1.935], [1.935, 6.84, -1.935], [0.0, 5.472, -1.935], [5.804, 1.368, -1.935], [0.0, 10.944, -1.935], [5.804, 6.84, -1.935], [5.804, 8.208, 0.0], [3.869, 4.104, 0.0], [5.804, 2.736, 0.0], [3.869, 9.576, 0.0], [1.935, 8.208, 0.0], [0.0, 4.104, 0.0], [1.935, 2.736, 0.0], [0.0, 9.576, 0.0], [0.0, 0.0, 1.935], [5.804, 6.84, 1.935], [0.0, 5.472, 1.935], [5.804, 1.368, 1.935], [3.869, 0.0, 1.935], [1.935, 6.84, 1.935], [3.869, 5.472, 1.935], [1.935, 1.368, 1.935], [1.935, 2.736, 3.869], [0.0, 9.576, 3.869], [1.935, 8.208, 3.869], [0.0, 4.104, 3.869], [5.804, 2.736, 3.869], [3.869, 9.576, 3.869], [5.804, 8.208, 3.869], [3.869, 4.104, 3.869], [3.87, 5.464, 5.817], [1.937, 1.378, 5.815], [3.871, 0.005, 5.799], [1.94, 6.839, 5.802], [0.001, 5.478, 5.803], [5.804, 1.38, 5.816], [0.0, 0.007, 5.807], [5.801, 6.838, 5.812], [3.876, 9.575, 7.723], [7.733, 9.564, 7.729], [0.006, 4.116, 7.738], [3.871, 4.124, 7.779], [1.936, 8.209, 7.736], [5.81, 2.758, 7.756], [1.935, 2.748, 7.764], [5.803, 8.201, 7.758], [3.895, 11.004, 9.614], [7.737, 10.922, 9.663], [3.89, 5.517, 9.715], [7.732, 5.456, 9.689], [1.921, 1.333, 9.656], [5.842, 1.393, 9.69], [1.922, 6.836, 9.674], [5.834, 6.862, 9.726], [3.905, 9.61, 11.484], [1.932, 8.316, 11.5], [3.905, 4.147, 11.637], [7.726, 9.636, 11.649], [7.654, 4.184, 11.668], [5.778, 2.72, 11.66], [5.807, 8.206, 11.699], [1.902, 2.619, 11.879], [0.184, 0.349, 13.654], [7.682, 5.958, 13.607], [4.794, 4.443, 14.034], [4.307, 10.062, 13.998], [5.546, 1.69, 13.95], [2.523, 7.496, 14.026], [5.302, 7.221, 14.005], [2.492, 1.637, 14.348], [1.283, 4.017, 15.619], [1.528, 9.73, 16.049], [6.576, 10.692, 16.13], [3.826, 3.361, 16.448], [6.6, 2.622, 16.46], [6.487, 7.955, 16.463], [3.965, 6.144, 16.424], [1.27, 6.857, 16.393], [3.93, 0.617, 16.56], [2.574, 2.43, 18.835], [5.216, 9.759, 18.735], [0.065, 5.968, 18.714], [-0.059, 0.512, 18.694], [2.513, 7.813, 18.784], [5.099, 4.169, 18.864], [2.51, 10.53, 18.741], [5.185, 6.988, 18.798], [-0.032, 3.265, 18.959], [6.485, 2.445, 21.442], [1.322, 9.683, 21.28], [3.895, 6.011, 21.134], [3.773, 0.474, 21.178], [6.417, 7.881, 21.155], [1.238, 4.1, 21.352], [6.457, 10.658, 21.147], [1.303, 6.913, 21.145], [3.843, 3.234, 21.303]]}}, {"contact_face": "(111)", "contact_strains_percent": [-3.9, -5.8], "area_angstrom2": 84.7, "formula": "Al52Au20In40P52", "electron_barrier_eV": 0.92, "hole_barrier_eV": 1.34, "interface_energy_J_per_m2": 1.0, "k_mesh": [4, 2, 1], "largest_force_eV_per_angstrom": 0.041, "relaxation_settled": true, "thickest_mixed_layer_angstrom": 0.0, "contact_atoms": 60, "contact_atoms_over_3.6_angstrom_from_the_semiconductors": 44, "structure_from_the_learned_potential": {"lattice_angstrom": [[-7.738, 0.0, 0.0], [-3.869, -10.944, 0.0], [-3.732, -2.209, 42.008]], "species": ["In", "In", "In", "In", "In", "Au", "Au", "Au", "Au", "Au", "In", "In", "In", "In", "In", "Al", "Al", "Al", "P", "P", "P", "Al", "P", "P", "P", "P", "P", "Al", "Al", "Al", "Al", "Al", "Al", "Al", "Al", "P", "P", "P", "P", "Al", "P", "Al", "P", "Al", "P", "Al", "P", "Al", "P", "Al", "P", "Al", "P", "Al", "P", "Al", "P", "Al", "P", "Al", "P", "Al", "P", "Al", "P", "Al", "P", "Al", "P", "Al", "P", "Al", "P", "Al", "P", "Al", "P", "Al", "P", "Al", "P", "Al", "P", "Al", "P", "Al", "P", "Al", "P", "Al", "P", "Al", "P", "Al", "P", "P", "P", "P", "P", "Al", "Al", "Al", "Al", "Al", "Al", "Al", "Al", "P", "P", "P", "P", "P", "Al", "P", "P", "P", "Al", "Al", "Al", "In", "In", "In", "In", "In", "Au", "Au", "Au", "Au", "Au", "In", "In", "In", "In", "In", "In", "In", "In", "In", "In", "Au", "Au", "Au", "Au", "Au", "In", "In", "In", "In", "In", "In", "In", "In", "In", "In", "Au", "Au", "Au", "Au", "Au", "In", "In", "In", "In", "In"], "cartesian_positions_angstrom": [[-6.989, -5.177, -16.106], [-7.168, -9.67, -15.982], [-3.421, -7.719, -15.956], [-3.434, -3.168, -16.053], [-6.867, -1.062, -15.801], [-2.002, -5.427, -15.355], [-1.822, -1.037, -15.248], [-5.785, -3.327, -14.325], [-9.631, -9.392, -14.189], [-5.498, -8.364, -14.159], [-7.982, -7.14, -14.111], [-4.298, -0.816, -13.958], [-8.604, -3.393, -13.845], [-4.337, -5.591, -13.78], [-4.248, -10.592, -13.319], [-5.803, -2.741, -11.781], [-9.689, -8.315, -11.763], [-5.776, -8.127, -11.604], [-3.809, -6.811, -11.564], [-7.782, -6.902, -11.558], [-3.849, -1.415, -11.528], [-1.862, -2.653, -11.446], [-7.672, -1.296, -11.43], [-5.819, -4.103, -9.793], [-5.781, -9.579, -9.709], [-9.665, -9.55, -9.71], [-1.923, -4.11, -9.622], [-7.741, -5.47, -9.682], [-3.868, 0.032, -9.661], [-3.87, -5.447, -9.657], [-7.702, 0.041, -9.537], [-5.8, -2.753, -7.794], [-5.799, -8.211, -7.756], [-9.659, -8.18, -7.765], [-1.933, -2.726, -7.698], [-3.873, -1.365, -7.745], [-7.719, -6.828, -7.744], [-3.871, -6.832, -7.738], [-7.725, -1.38, -7.676], [-7.728, -5.467, -5.8], [-9.667, -9.56, -5.824], [-3.872, -5.474, -5.797], [-5.804, -9.576, -5.815], [-3.873, 0.002, -5.802], [-5.796, -4.098, -5.829], [0.01, 0.015, -5.776], [-1.934, -4.115, -5.79], [-5.804, -2.736, -3.869], [-7.738, -6.84, -3.869], [-1.935, -2.736, -3.869], [-3.869, -6.84, -3.869], [-5.804, -8.208, -3.869], [-3.869, -1.368, -3.869], [-9.673, -8.208, -3.869], [-7.738, -1.368, -3.869], [-3.869, 0.0, -1.935], [-5.804, -4.104, -1.935], [0.0, 0.0, -1.935], [-1.935, -4.104, -1.935], [-3.869, -5.472, -1.935], [-5.804, -9.576, -1.935], [-7.738, -5.472, -1.935], [-9.673, -9.576, -1.935], [-5.804, -8.208, 0.0], [-3.869, -1.368, 0.0], [-9.673, -8.208, 0.0], [-7.738, -1.368, 0.0], [-1.935, -2.736, 0.0], [-3.869, -6.84, 0.0], [-5.804, -2.736, 0.0], [-7.738, -6.84, 0.0], [-3.869, -5.472, 1.935], [-5.804, -9.576, 1.935], [-7.738, -5.472, 1.935], [-9.673, -9.576, 1.935], [0.0, 0.0, 1.935], [-1.935, -4.104, 1.935], [-3.869, 0.0, 1.935], [-5.804, -4.104, 1.935], [-1.935, -2.736, 3.869], [-3.869, -6.84, 3.869], [-5.804, -2.736, 3.869], [-7.738, -6.84, 3.869], [-9.673, -8.208, 3.869], [-7.738, -1.368, 3.869], [-5.804, -8.208, 3.869], [-3.869, -1.368, 3.869], [0.003, -0.001, 5.804], [-1.934, -4.118, 5.79], [-3.88, 0.012, 5.779], [-5.812, -4.102, 5.828], [-7.737, -5.477, 5.8], [-9.679, -9.563, 5.822], [-3.88, -5.47, 5.802], [-5.804, -9.58, 5.813], [-3.883, -1.387, 7.675], [-7.737, -6.841, 7.737], [-3.888, -6.836, 7.743], [-7.735, -1.374, 7.743], [-1.938, -2.733, 7.702], [-9.688, -8.189, 7.766], [-5.809, -8.22, 7.757], [-5.809, -2.761, 7.796], [-3.908, 0.028, 9.54], [-7.741, -5.462, 9.659], [-7.741, 0.018, 9.662], [-3.87, -5.48, 9.682], [-1.946, -4.123, 9.622], [-9.684, -9.562, 9.709], [-5.827, -9.594, 9.706], [-5.793, -4.116, 9.791], [-3.94, -1.319, 11.426], [-2.009, -2.67, 11.449], [-7.762, -1.429, 11.532], [-3.829, -6.908, 11.562], [-7.8, -6.829, 11.566], [-5.832, -8.141, 11.598], [-9.666, -8.324, 11.761], [-5.813, -2.76, 11.785], [-7.379, -10.612, 13.312], [-7.272, -5.612, 13.788], [-3.016, -3.41, 13.847], [-7.316, -0.823, 13.963], [-3.635, -7.151, 14.115], [-6.121, -8.383, 14.146], [-9.727, -9.398, 14.178], [-5.829, -3.34, 14.327], [-2.058, -1.04, 15.24], [-9.602, -5.443, 15.363], [-4.752, -1.084, 15.81], [-8.188, -3.168, 16.042], [-8.19, -7.748, 15.958], [-4.455, -9.673, 15.988], [-4.633, -5.208, 16.104], [-9.624, -5.358, 18.074], [-5.794, -3.103, 17.886], [-1.93, -0.949, 17.966], [-9.635, -9.767, 17.644], [-5.749, -7.502, 17.787], [-8.304, -7.646, 18.925], [-4.49, -5.304, 19.04], [-8.308, -3.122, 19.039], [-4.504, -0.919, 18.955], [-4.41, -9.67, 18.932], [-3.154, -3.086, 20.1], [-7.031, -0.898, 20.125], [-6.968, -9.766, 20.098], [-3.123, -7.527, 20.073], [-7.066, -5.392, 20.08], [-8.296, -7.618, 21.881], [-4.456, -5.291, 21.923], [-8.316, -3.088, 21.933], [-4.536, -0.962, 21.937], [-4.46, -9.702, 21.924], [-7.018, -9.82, 23.07], [-3.1, -7.491, 22.979], [-7.055, -5.352, 22.956], [-3.125, -3.092, 23.052], [-7.076, -0.903, 23.13], [-9.564, -5.273, 24.119], [-5.706, -3.168, 24.031], [-1.863, -1.007, 24.371], [-9.576, -9.682, 24.244], [-5.712, -7.551, 23.942]]}, "structure_relaxed_in_r2scan": {"lattice_angstrom": [[-7.738, 0.0, 0.0], [-3.869, -10.944, 0.0], [-3.671, -2.187, 42.018]], "species": ["In", "In", "In", "In", "In", "Au", "Au", "Au", "Au", "Au", "In", "In", "In", "In", "In", "Al", "Al", "Al", "P", "P", "P", "Al", "P", "P", "P", "P", "P", "Al", "Al", "Al", "Al", "Al", "Al", "Al", "Al", "P", "P", "P", "P", "Al", "P", "Al", "P", "Al", "P", "Al", "P", "Al", "P", "Al", "P", "Al", "P", "Al", "P", "Al", "P", "Al", "P", "Al", "P", "Al", "P", "Al", "P", "Al", "P", "Al", "P", "Al", "P", "Al", "P", "Al", "P", "Al", "P", "Al", "P", "Al", "P", "Al", "P", "Al", "P", "Al", "P", "Al", "P", "Al", "P", "Al", "P", "Al", "P", "P", "P", "P", "P", "Al", "Al", "Al", "Al", "Al", "Al", "Al", "Al", "P", "P", "P", "P", "P", "Al", "P", "P", "P", "Al", "Al", "Al", "In", "In", "In", "In", "In", "Au", "Au", "Au", "Au", "Au", "In", "In", "In", "In", "In", "In", "In", "In", "In", "In", "Au", "Au", "Au", "Au", "Au", "In", "In", "In", "In", "In", "In", "In", "In", "In", "In", "Au", "Au", "Au", "Au", "Au", "In", "In", "In", "In", "In"], "cartesian_positions_angstrom": [[-6.977, -5.189, -16.06], [-7.227, -9.711, -16.013], [-3.397, -7.76, -15.991], [-3.45, -3.187, -16.12], [-6.878, -1.066, -15.79], [-2.008, -5.433, -15.374], [-1.854, -1.048, -15.261], [-5.76, -3.316, -14.314], [-9.619, -9.427, -14.172], [-5.522, -8.323, -14.248], [-8.013, -7.144, -14.105], [-4.309, -0.852, -13.95], [-8.629, -3.372, -13.902], [-4.361, -5.64, -13.803], [-4.312, -10.572, -13.323], [-5.792, -2.73, -11.774], [-9.684, -8.314, -11.757], [-5.745, -8.158, -11.651], [-3.801, -6.816, -11.564], [-7.759, -6.922, -11.557], [-3.845, -1.398, -11.51], [-1.862, -2.652, -11.472], [-7.672, -1.296, -11.44], [-5.819, -4.102, -9.791], [-5.781, -9.567, -9.707], [-9.668, -9.553, -9.708], [-1.924, -4.106, -9.636], [-7.743, -5.471, -9.693], [-3.863, 0.039, -9.648], [-3.868, -5.449, -9.666], [-7.71, 0.039, -9.544], [-5.798, -2.749, -7.8], [-5.8, -8.2, -7.763], [-9.661, -8.176, -7.773], [-1.932, -2.725, -7.713], [-3.87, -1.363, -7.738], [-7.723, -6.822, -7.745], [-3.87, -6.825, -7.739], [-7.726, -1.381, -7.678], [-7.728, -5.467, -5.805], [-9.667, -9.555, -5.825], [-3.872, -5.472, -5.801], [-5.803, -9.57, -5.816], [-3.873, 0.004, -5.803], [-5.797, -4.093, -5.829], [0.01, 0.016, -5.782], [-1.934, -4.11, -5.794], [-5.804, -2.736, -3.869], [-7.738, -6.84, -3.869], [-1.935, -2.736, -3.869], [-3.869, -6.84, -3.869], [-5.804, -8.208, -3.869], [-3.869, -1.368, -3.869], [-9.673, -8.208, -3.869], [-7.738, -1.368, -3.869], [-3.869, 0.0, -1.935], [-5.804, -4.104, -1.935], [0.0, 0.0, -1.935], [-1.935, -4.104, -1.935], [-3.869, -5.472, -1.935], [-5.804, -9.576, -1.935], [-7.738, -5.472, -1.935], [-9.673, -9.576, -1.935], [-5.804, -8.208, 0.0], [-3.869, -1.368, 0.0], [-9.673, -8.208, 0.0], [-7.738, -1.368, 0.0], [-1.935, -2.736, 0.0], [-3.869, -6.84, 0.0], [-5.804, -2.736, 0.0], [-7.738, -6.84, 0.0], [-3.869, -5.472, 1.935], [-5.804, -9.576, 1.935], [-7.738, -5.472, 1.935], [-9.673, -9.576, 1.935], [0.0, 0.0, 1.935], [-1.935, -4.104, 1.935], [-3.869, 0.0, 1.935], [-5.804, -4.104, 1.935], [-1.935, -2.736, 3.869], [-3.869, -6.84, 3.869], [-5.804, -2.736, 3.869], [-7.738, -6.84, 3.869], [-9.673, -8.208, 3.869], [-7.738, -1.368, 3.869], [-5.804, -8.208, 3.869], [-3.869, -1.368, 3.869], [0.002, -0.002, 5.807], [-1.937, -4.115, 5.791], [-3.881, 0.011, 5.784], [-5.813, -4.098, 5.828], [-7.738, -5.478, 5.804], [-9.681, -9.56, 5.824], [-3.882, -5.472, 5.806], [-5.806, -9.576, 5.816], [-3.885, -1.389, 7.678], [-7.742, -6.838, 7.74], [-3.89, -6.837, 7.742], [-7.741, -1.373, 7.742], [-1.941, -2.734, 7.712], [-9.691, -8.189, 7.775], [-5.813, -8.215, 7.768], [-5.813, -2.758, 7.803], [-3.907, 0.028, 9.546], [-7.747, -5.464, 9.668], [-7.753, 0.018, 9.661], [-3.871, -5.492, 9.69], [-1.955, -4.125, 9.626], [-9.689, -9.569, 9.711], [-5.834, -9.582, 9.718], [-5.792, -4.12, 9.79], [-3.949, -1.305, 11.445], [-2.028, -2.676, 11.46], [-7.774, -1.449, 11.508], [-3.849, -6.937, 11.56], [-7.816, -6.834, 11.564], [-5.867, -8.161, 11.657], [-9.666, -8.339, 11.764], [-5.818, -2.759, 11.778], [-7.335, -10.555, 13.316], [-7.268, -5.648, 13.797], [-3.01, -3.352, 13.898], [-7.352, -0.849, 13.938], [-3.575, -7.145, 14.107], [-6.064, -8.331, 14.261], [-9.763, -9.46, 14.19], [-5.858, -3.336, 14.329], [-2.071, -1.014, 15.257], [-9.606, -5.402, 15.358], [-4.783, -1.035, 15.793], [-8.195, -3.138, 16.102], [-8.25, -7.773, 15.941], [-4.398, -9.715, 16.043], [-4.624, -5.202, 16.099], [-9.59, -5.326, 18.077], [-5.764, -3.121, 17.896], [-1.873, -0.921, 17.992], [-9.643, -9.759, 17.723], [-5.729, -7.528, 17.739], [-8.261, -7.604, 18.885], [-4.448, -5.332, 19.046], [-8.257, -3.096, 19.084], [-4.46, -0.94, 18.948], [-4.396, -9.633, 19.023], [-3.107, -3.089, 20.089], [-6.982, -0.87, 20.14], [-6.967, -9.737, 20.068], [-3.058, -7.518, 20.105], [-7.024, -5.387, 20.07], [-8.34, -7.611, 21.857], [-4.479, -5.336, 21.956], [-8.337, -3.098, 21.928], [-4.544, -0.987, 21.948], [-4.473, -9.69, 21.935], [-7.052, -9.81, 22.992], [-3.116, -7.518, 23.066], [-7.094, -5.366, 22.902], [-3.16, -3.126, 23.039], [-7.089, -0.908, 23.083], [-9.563, -5.272, 24.131], [-5.734, -3.174, 24.018], [-1.861, -0.994, 24.291], [-9.549, -9.72, 24.256], [-5.752, -7.568, 23.926]]}}], "notes_on_the_results": {"notes": ["the search could add or remove atoms at the chemical potentials given, as if from a reservoir, and the interface energy includes what that gained; had the two crystals been their only source, with pure elements left over, the same cells would give 1.00 J/m², or less if those elements reacted in turn"]}, "run_times": ["structure search with the learned potential PET-MAD, 3 runs (120 to 164 atoms): 520 to 684 s each on 16 vCPUs (AMD EPYC, Intel Xeon).", "r²SCAN relaxation in our DFT code, 3 runs (120 to 164 atoms): 114 to 167 s each on 16 vCPUs (AMD EPYC, Intel Xeon).", "r²SCAN single point in our DFT code (120 atoms): 403 s on 16 vCPUs (Intel Xeon).", "r²SCAN single point in our DFT code, 2 runs (156 to 164 atoms): 109 to 193 s each on 16 vCPUs (AMD EPYC, Intel Xeon)."]}